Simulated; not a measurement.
{"formula": "EuAuIn", "space_group": "Pnma", "property": "relaxed structure and formation energy", "method": {"name": "r²SCAN", "program": "our DFT code", "known_error": "On alloys and other crystals with few anions or none in our tests, it missed measured formation enthalpies by 0.05 eV per atom and volumes by 1.5% on average. Its competing phases and elements may have used any of our builds. Put on one zero, their energies agreed within 0.13 meV per atom in nine of ten, but about one magnetic run in fifty ended in another state."}, "notes": ["The values with spin–orbit coupling rest on a further run, with no atom moved and the spins started along c. All the others leave it out. In our tests on six compounds, our DFT code and VASP differed by 0.01 eV per atom on average in the coupling's effect on the formation energy.", "The hull is built from a list of measured and predicted phases of these elements, in the same method. Most of those were relaxed by a learned potential and then loosely by DFT, which in a few left the potential's cell as it was.", "In our tests the cohesive energies of 22 transition metals missed by 0.4 eV per atom on average, and a compound carries its elements' errors in proportion.", "The states at the Fermi level are averaged over about 0.1 eV.", "The formation energy is relative to distorted bcc Eu (antiferromagnetic in r²SCAN), fcc Au and tetragonal In.", "r²SCAN puts Eu's filled 4f levels too high, which narrows the gap of a compound of divalent Eu or closes it, and its volume can be 5% too small.", "r²SCAN can choose the wrong magnetic order in a metal."], "caution": "Some of these results are doubtful; see the notes after them.", "structure": {"cell": {"a": 7.581, "b": 4.747, "c": 8.362}, "sites": [["Eu", "4c", 0.0221, 0.25, 0.1888], ["Au", "4c", 0.2796, 0.25, 0.8904], ["In", "4c", 0.1636, 0.25, 0.5693]], "relaxed_in": "r²SCAN", "before_relaxation": {"source": "a measured one from the Crystallography Open Database", "space_group": "Pnma", "cell": {"a": 7.552, "b": 4.722, "c": 8.423}, "sites": [["Eu", "4c", 0.0255, 0.25, 0.183], ["Au", "4c", 0.2788, 0.25, 0.8827], ["In", "4c", 0.1555, 0.25, 0.5651]]}}, "values": {"formation_energy_eV_per_atom": -0.773, "energy_above_hull_meV_per_atom": 0, "cohesive_energy_eV_per_atom": 3.44, "band_gap_eV": 0.0, "states_at_fermi_level_per_eV_per_atom": 0.6, "unenhanced_sommerfeld_coefficient_mJ_per_K2_per_mol_of_atoms": 1.41, "density_g_per_cm3": 10.24, "volume_Å3_per_atom": 25.08, "magnetic_order": "antiferromagnetic", "kind_of_order_is_decided_in_this_method": false, "net_moment_μB_per_formula_unit": 0.0, "formation_energy_with_spin_orbit_eV_per_atom": -0.795, "band_gap_with_spin_orbit_eV": 0.0, "states_at_fermi_level_with_spin_orbit_per_eV_per_atom": 0.88, "dimensions_of_bonding": 3, "is_polar": false, "nearest_neighbours_Å": {"Au–In": 2.83, "Eu–Au": 3.17}, "neighbours": {"Eu": "5 Au (1 at 3.17, 2 at 3.28 and 2 at 3.36 Å), 6 In at 3.36 to 3.51 Å and 4 Eu (2 at 3.93 and 2 at 3.96 Å)", "Au": "4 In (1 at 2.83, 2 at 2.84 and 1 at 2.93 Å) and 5 Eu (1 at 3.17, 2 at 3.28 and 2 at 3.36 Å)", "In": "4 Au (1 at 2.83, 2 at 2.84 and 1 at 2.93 Å) and 6 Eu at 3.36 to 3.51 Å"}, "shortest_distances_of_other_pairs_Å": {"In–In": 3.62}, "lowest_mixture_of_other_formulas": [{"formula": "Eu3Au4In4", "space_group": "Immm", "share_of_atoms": 0.524, "formation_energy_eV_per_atom": -0.713, "structure_is_by_analogy": true}, {"formula": "Eu3Au3In", "space_group": "Pnma", "share_of_atoms": 0.333, "formation_energy_eV_per_atom": -0.828, "structure_is_by_analogy": true}, {"formula": "EuIn2", "space_group": "P6_3/mmc", "share_of_atoms": 0.143, "formation_energy_eV_per_atom": -0.647, "structure_is_from": "the Materials Project"}], "energy_above_that_mixture_meV_per_atom": -32}, "measured": ["Measured at an unlisted temperature: a = 7.552 Å, b = 4.722 Å and c = 8.423 Å (Pöttgen, Journal of Materials Chemistry, 1996; COD 7209384). The relaxed volume is 0.2% larger. In the measured cell, the relaxed fractional coordinates put every atom within 0.08 Å of its measured place. One In atom's 2 nearest In in the measured crystal lie at a mean of 3.51 Å, and in the relaxed one the same atoms lie at a mean of 3.62 Å. Either the calculation or the measurement may be at fault, since published coordinates are often much less sure than the cell.", "The measured magnetic order is antiferromagnetic, at 5 K, by magnetisation measurements (Pöttgen, Journal of Materials Chemistry, 1996).", "The measured Néel temperature is 21 K, by magnetic susceptibility (Pöttgen, Journal of Materials Chemistry, 1996).", "A real order can be non-collinear, or repeat over a longer distance than any of the few arrangements that are calculated.", "Measured: band gap 0 eV (metallic, no gap).", "Measured: volume 25.03 Å³/atom (diffraction)."], "notes_on_the_results": {"notes": ["DFT reaches this structure both by itself and after a learned potential has taken the relaxation's first steps. No distortion of lower symmetry was looked for, except any that an order of spins or orbitals brings, so the crystal may be unstable against one.", "Another structure of this formula, one built by analogy with a form of LaAuIn, in space group P-62m, lies 2 meV per atom below the crystal, which counts as a tie, and has nearly the same volume.", "The relaxed crystal is itself among the listed phases, one from the Materials Project, and the Materials Project or the COD lists a sample in its space group.", "The magnetic order is undecided, since the lowest states are too close to rank with confidence.", "In its magnetic order, a distortion strains the crystal by up to 0.2%, which is averaged out in the structure that is given.", "Spin–orbit coupling's change in the states at the Fermi level is so large that it may come from a sharp peak in the density of states, and is then unreliable."]}, "run_times": {"relaxation_and_ground_state": ["Our DFT code, r²SCAN single point, 2 runs (12 atoms, 45 k-points, spin-polarised): 21 to 26 s each on 4 vCPUs (AMD EPYC).", "Our DFT code, r²SCAN single point, 15 runs (spin-polarised): from 19 s (12 atoms, 160 k-points, light settings) to 67 s (24 atoms, 96 k-points, light settings) on 16 vCPUs (AMD EPYC), summing to 9.6 min.", "Our DFT code, r²SCAN relaxation, 3 runs (spin-polarised): from 13 s (12 atoms, 54 k-points, 3 steps) to 2.1 min (24 atoms, 160 k-points, 5 steps) on 16 vCPUs (AMD EPYC), summing to 3.0 min.", "Our DFT code, r²SCAN single point with band energies (24 atoms, 160 k-points, bands at 133 k-points, spin-polarised): 2.9 min on 16 vCPUs (AMD EPYC).", "Our DFT code, r²SCAN single point with density of states (24 atoms, 36 k-points, 288-point k-mesh for the density of states, spin-polarised): 69 s on 16 vCPUs (AMD EPYC).", "Our DFT code, r²SCAN+SOC single point with density of states (24 atoms, 36 k-points, 288-point k-mesh for the density of states): 47 min on 16 vCPUs (AMD EPYC).", "Together these used 17 vCPU-hours."]}}